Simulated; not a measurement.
{"formula": "Na2W2O7", "space_group": "Cmce", "property": "the electronic and static permittivities, Born charges and optical vibrations at Γ", "method": {"name": "the dielectric response, starting from the crystal as relaxed in r²SCANh", "program": "our DFT code", "run_in": "r²SCANh", "as_run": ["Our DFT code calculated the response to a field and the vibrations at Γ by perturbation theory in r²SCANh, for the relaxed crystal. The force constants come from a coarser k-mesh than usual, and are corrected by the change that r²SCAN shows between the two."], "by_quantity": ["birefringence: r²SCANh, of the electrons alone, at long wavelengths; in size", "refractive index: r²SCANh, of the electrons alone, at long wavelengths"], "in_general": "Perturbation theory gives the electronic permittivity and, except in most magnets, the Born charges. Where it can't take the ground state's functional, another stands in. Harmonic vibrations give the ions' part. Against measurements, r²SCAN's electronic permittivity was typically 5% off (HSE06's 2%), at worst 31% high or 66% low, and the top frequency 3%. Across 120 crystals, r²SCAN's static permittivity was typically 4% off below 20, and 21% above. Our DFT code gives the electrons' response and force constants. A repeat uses VASP. Our own scripts take slopes where runs give only forces or Berry phases, impose symmetry and sum rules, find the modes, and apply Gonze and Lee's formulas."}, "notes": ["Our DFT code calculated the response to a field and the vibrations at Γ by perturbation theory in r²SCANh, for the relaxed crystal. The force constants come from a coarser k-mesh than usual, and are corrected by the change that r²SCAN shows between the two."], "structure": {"cell": {"a": 7.197, "b": 11.855, "c": 14.715}, "sites": [["Na", "8d", 0.2514, 0, 0], ["Na", "8f", 0, 0.1704, 0.345], ["W", "8e", 0.25, 0.4127, 0.25], ["W", "8f", 0, 0.2475, 0.5849], ["O", "8f", 0, 0.1232, 0.0287], ["O", "8f", 0, 0.1259, 0.781], ["O", "8f", 0, 0.1398, 0.5023], ["O", "16g", 0.2022, 0.0046, 0.3386], ["O", "16g", 0.2026, 0.2339, 0.6555]], "relaxed_in": "r²SCANh", "starting_structure": "a measured one from the Crystallography Open Database"}, "values": {"electronic_permittivity": 3.0, "static_permittivity": 8.4, "refractive_index": 1.732, "birefringence": 0.177, "lowest_optical_vibration_at_Γ_in_cm⁻¹": 34, "highest_vibration_at_Γ_without_the_longitudinal_shift_in_cm⁻¹": 1005, "highest_vibration_at_Γ_with_the_longitudinal_shift_in_cm⁻¹": 1005}, "notes_on_the_results": {"notes": ["Electronic permittivity ε∞, with the ions held: 3.33 along a, 2.72 along b and 2.96 along c, with a mean of 3.00. Well below the gap and above the vibrations, the mean gives a refractive index of 1.732, and the birefringence is 0.177.", "Born charges in e, as means over directions, with their range over an element's sites: Na +1.24 to +1.26, W +3.73 to +5.71, O −2.58 to −1.43.", "Static permittivity, with the ions free and the cell held: 12.0 along a, 5.79 along b and 7.46 along c, with a mean of 8.43. Of the 5.42 that the ions add to the mean, 0.91 comes from the vibration at 156 cm⁻¹ (kinetic energy 68% O and 23% W), 0.89 from that at 261 cm⁻¹ (89% O) and 0.71 from that at 604 cm⁻¹ (97% O). The lowest vibration that adds 0.1 or more is at 78 cm⁻¹ (68% W and 25% O), and adds 0.18. The polar vibrations' mean frequency, weighted by what each adds and taken over inverse squares, is 183 cm⁻¹.", "Optical vibrations at Γ, without the longitudinal shift, run from 34 to 1005 cm⁻¹, and number 129. The lowest one's kinetic energy is 76% W and 20% O, and the highest one's 97% O. With the field that a long polar wave brings, the polar vibrations reach 1004 cm⁻¹ at most, so the highest frequency is still the 1005 of one that isn't polar."]}, "run_times": {"this_calculation": ["Our DFT code, r²SCANh DFPT Γ-point phonons with their ground state (44 atoms, 12 k-points): 91 min on 32 vCPUs (AMD EPYC).", "Our DFT code, r²SCAN DFPT Γ-point phonons with their ground state, 2 runs (44 atoms): 2.1 min (12 k-points) and 2.9 min (16 k-points) on 16 vCPUs (AMD EPYC).", "Our DFT code, r²SCANh single point (44 atoms, 9 k-points): 30 s on 16 vCPUs (AMD EPYC).", "Our DFT code, r²SCANh DFPT permittivity and Born charges with their ground state (44 atoms, 9 k-points): 12 min on 32 vCPUs (AMD EPYC).", "Together these used 56 vCPU-hours."]}}